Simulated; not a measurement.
{"formula": "LaAu(CO3)2", "space_group": "C2/c", "property": "Mössbauer parameters", "of": {"nucleus": "197Au"}, "method": {"name": "r²SCAN", "program": "dft", "known_error": "Those of linear gold(I) were 11 to 38% too small, and those of square-planar gold(III) up to 1.9 mm/s off, most of all where the measured one is near zero."}, "notes": ["Spin–orbit coupling is left out, which can move the gradients at and beside Au. In our tests it moved some heavy elements' by next to nothing, and Bi's in Bi₂Se₃ by over half.", "The remaining notes are on the crystal's structure and ground state.", "In our tests on compounds of Rh, Ir, Pd, Pt or Au with oxygen or a halogen, the gap in r²SCAN was typically 30 to 50% narrower than HSE06's, which may itself be too wide.", "With spin–orbit coupling a gap in r²SCAN is usually too narrow, so it needn't be nearer the real one than the gap without."], "values": {"sites": {"Au": {"isomer_shift_mm_per_s": null, "quadrupole_splitting_mm_per_s": -3.61, "Vzz_1e21_V_per_m2": -33.9, "asymmetry": 0.16, "Vzz_axis": "towards a neighbouring O"}}}, "structure": {"cell": {"a": 9.75, "b": 9.218, "c": 7.805, "beta": 124.48}, "sites": [["La", "4e", 0, 0.0831, 0.25], ["Au", "4e", 0, 0.5907, 0.25], ["C", "8f", 0.24, 0.3646, 0.205], ["O", "8f", 0.1239, 0.0923, 0.6278], ["O", "8f", 0.1446, 0.2748, 0.2062], ["O", "8f", 0.2141, 0.4241, 0.0366]], "relaxed_in": "r²SCAN", "starting_structure": "a calculated one from the Alexandria database"}, "ground_state": {"method": "r²SCAN", "program": "dft", "energy_above_hull_meV_per_atom": 64, "magnetic_order": "none"}, "notes_on_the_results": {"notes": ["The parameters are for atoms at rest. Velocities are for the γ ray of 77.3 keV. The splitting has the sign of eQVzz, for the ground level's tabulated quadrupole moment Q of +547 mb (Stone, IAEA, INDC(NDS)-0833, 2021).", "At Au the isomer shift comes out as +0.63 mm/s.", "By Löwdin's projections in the DFT code, Au's d orbitals hold 9.58 electrons, and dxy + dx²−y² − (dxz + dyz)/2 − dz² is +0.39, with z along the axis of Vzz. These counts move charge from anions to cations, so they compare only between sites with like neighbours, and to about 0.03 electron. A positive imbalance makes Vzz more positive, but uneven p orbitals, which aren't counted, often outweigh it.", "The isomer shift is against a source in Pt, from the density at the nucleus by a straight line that is fitted to the measured shifts of 12 sites. It misses those by nearly a fifth of their range, so the shift isn't given as a value."]}, "run_times": {"this_property": ["r²SCAN single point with electric field gradients (20 atoms, 128 k-points): 34 s on 4 vCPUs (Intel Xeon).", "r²SCAN single point (20 atoms, 128 k-points): 20 s on 16 vCPUs (AMD EPYC).", "Together these used 7.6 vCPU-minutes."]}}